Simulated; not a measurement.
{"formula": "La3Co2Ni7", "space_group": "R-3m", "property": "orbital make-up of the electronic states", "method": {"name": "r²SCAN, with Löwdin's projections of the states", "program": "our DFT code", "known_error": "In our tests on 61 crystals, our DFT code and VASP agreed within 0.05 eV on a centre and 1 point on a share nine times in ten, but another choice of orbitals often changes a share by 10 to 60% of itself, and typically moves a centre by 0.1 eV, or by 0.3 for an early metal's d and 0.7 for a metal's p."}, "notes": ["Our DFT code projects the states on free atoms' orbitals, made orthogonal by Löwdin's method, and our own script averages over energy, so counts and shares are approximate.", "A shell's centre is the mean energy of the middle 80% of its filled states, over all its element's atoms, and its marks are the means around their 10% and 90% points. Its count includes its share of the bonds, so a formally empty shell has one too.", "Energies are from the Fermi level, and states are counted down to −12 eV, or −17 for La 5d. A shell may have gaps between its marks, so its centre is a mean and needn't be a level. Weight in a distant band can pull a mark far out, and the centre too.", "Densities of states are of both spins, and are converged to about 5%, except beside narrow peaks and in dips. Those at the Fermi level are averaged over about 0.1 eV, so beside a steep edge they take in its tail.", "The rest of the states lies in shells that aren't named, such as most elements' outer s, or in no orbital, as between the atoms. Most metals' empty p shells aren't projected on, so their neighbours' counts and shares take in part of that weight.", "The d shell of La is wide enough to take in part of the neighbours' states, so its weight in the filled states and at the Fermi level can be too high.", "The f shell of La is empty in the free atom, so its count is mixed in from other states, and its weight in the filled states and at the Fermi level depends much on the projection.", "The remaining notes are on the crystal's structure and ground state.", "r²SCAN puts the magnetic metals Cr, Fe and Co too low in energy beside many of their compounds, so one that has been made can seem unstable, most of all where that element is among its competing phases.", "r²SCAN can give a metal moments that are too large, or that the real one lacks, and can choose the wrong order."], "caution": "The crystal's structure or ground state is in some doubt; see the notes after the results.", "values": {"filled_shells": {"La 5d": {"electrons_per_atom": 2.6, "centre_eV": -2.84, "lower_mark_eV": -5.0, "upper_mark_eV": -0.8}, "La 4f": {"electrons_per_atom": 0.3, "centre_eV": -1.91, "lower_mark_eV": -3.5, "upper_mark_eV": -0.5}, "Co 3d": {"electrons_per_atom": 7.8, "centre_eV": -2.39, "lower_mark_eV": -4.1, "upper_mark_eV": -0.5}, "Ni 3d": {"electrons_per_atom": 8.8, "centre_eV": -1.97, "lower_mark_eV": -3.3, "upper_mark_eV": -0.8}}, "states_at_the_fermi_level_per_eV_per_atom": 0.84, "mean_states_per_eV_per_atom_in_ranges_from_the_fermi_level": {"−1.5 to 0 eV": 1.59, "−0.3 to 0 eV": 0.87, "0 to 0.3 eV": 0.71, "0 to 1.5 eV": 0.8}, "shares_at_the_fermi_level_percent": {"Ni 3d": 41, "Co 3d": 33, "La 5d": 12, "La 4f": 2, "the rest": 11}, "states_at_the_fermi_level_per_eV_per_atom_of_its_element": {"La 5d": 0.42, "La 4f": 0.071, "Co 3d": 1.67, "Ni 3d": 0.59}}, "structure": {"cell": {"a": 5.022, "c": 24.94}, "sites": [["La", "3a", 0, 0, 0], ["La", "6c", 0, 0, 0.1376], ["Co", "6c", 0, 0, 0.3326], ["Ni", "3b", 0, 0, 0.5], ["Ni", "18h", 0.1657, 0.8343, 0.4128]], "relaxed_in": "r²SCAN", "starting_structure": "a calculated one from the Alexandria database"}, "ground_state": {"method": "r²SCAN", "program": "our DFT code", "energy_above_hull_meV_per_atom": 59, "magnetic_order": "antiferromagnetic", "kind_of_order_is_decided_in_this_method": false}, "notes_on_the_results": {"notes": ["Within 1.5 eV of the Fermi level the density of states, per eV and atom and averaged over about 0.1 eV, is highest (2.71) at −1.40 eV. Within 1.5 eV of the Fermi level it is lowest (0.55) at +0.65 eV.", "The remaining notes are on the crystal's structure and ground state.", "The magnetic order is undecided, since the lowest states are too close to rank with confidence."]}, "run_times": {"this_property": ["Our DFT code, r²SCAN single point with density of states (24 atoms, 8×8×8 k-mesh, 15×15×15 k-mesh for the density of states, spin-polarised): 20 min on 16 vCPUs (Intel Xeon)."]}}